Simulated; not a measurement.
{"formula": "CsMgScF6", "space_group": "Imma", "property": "effective masses", "method": {"name": "r²SCAN without spin–orbit coupling or phonons, as the bare bands' conductivity masses, averaged over each edge's carriers at 300 K", "program": "The DFT code and BoltzTraP2 26.3.1"}, "notes": ["A carrier's mass is the harmonic mean over directions.", "The distance to the next band is the least at one k-point, among the states within 0.1 eV of the edge.", "A density-of-states mass gives the effective density of states at 300 K, and can lie under the conductivity mass where a band isn't parabolic.", "Values are capped at 50 mₑ. A heavier mass is only rough, and the interpolation's noise can make it far too light.", "Coordinates of k are in the reciprocal axes of the conventional cell.", "The remaining notes are on the crystal's structure and ground state.", "The gap of a halide in r²SCAN is typically 25 to 35% too narrow, by our tests."], "caution": "Some of these results are doubtful; see the notes after them.", "structure": {"cell": {"a": 7.356, "b": 7.588, "c": 10.542}, "sites": [["Cs", "4e", 0, 0.25, 0.5997], ["Mg", "4c", 0.25, 0.25, 0.25], ["Sc", "4a", 0, 0, 0], ["F", "4e", 0, 0.25, 0.3087], ["F", "4e", 0, 0.25, 0.9268], ["F", "16j", 0.1971, 0.0629, 0.1218]], "relaxed_in": "r²SCAN", "starting_structure": "a calculated one from the Alexandria database"}, "values": {"electron_mass_mₑ": 7.8, "electron_masses_by_direction_mₑ": {"along b": 2.7, "along c": "over 50", "along a": "over 50"}, "electron_density_of_states_mass_mₑ": 16, "effective_density_of_conduction_states_at_300_K_per_cm3": 1.6e+21, "conduction_bottom_at": "zone-boundary point k = (0, 0, 1)", "distance_to_the_next_conduction_band_eV": 0.01, "hole_mass_mₑ": 21, "hole_masses_by_direction_mₑ": {"along c": 16, "along a": 19, "along b": 32}, "hole_density_of_states_mass_mₑ": 12, "effective_density_of_valence_states_at_300_K_per_cm3": 1.1e+21, "valence_top_at": "zone-boundary point k = (0, 0, 1)", "distance_to_the_next_valence_band_eV": 0.0}, "ground_state": {"method": "r²SCAN", "program": "dft", "energy_above_hull_meV_per_atom": 0, "magnetic_order": "none"}, "notes_on_the_results": {"notes": ["Electrons, whose edge lies at the zone-boundary point k = (0, 0, 1): 2.67 mₑ along b, 220 along c and 240 along a, with a harmonic mean of 7.82. Their density-of-states mass, with all bands and valleys, is 15.8 mₑ. At the edge's own wavevector, the next band lies 0.06 eV higher. Among the states within 0.1 eV of the edge, that vertical distance falls to about 0.01 eV.", "HSE06 puts the conduction bottom at Γ, so the electrons' masses may differ from these."], "on_the_method": {"known_error": "We have no test on bands as narrow as its electrons' and holes', whose masses depend strongly on the functional, and whose real carriers often hop as small polarons."}}, "run_times": {"this_property": ["r²SCAN single point with band energies (18 atoms, 3×3×3 k-mesh, bands at 38 k-points): 8 s on 4 vCPUs (AMD EPYC).", "r²SCAN single point with band energies, 4 runs (18 atoms, 3×3×3 k-mesh): from 7 s (bands at 169 k-points) to 23 s (bands at 320 k-points) on 16 vCPUs, summing to 60 s.", "BoltzTraP2, band interpolation and Boltzmann transport (18 atoms, 11 bands, 402 irreducible k-points): 6 s on 4 vCPUs (AMD EPYC).", "Together these used 17 vCPU-minutes."]}}